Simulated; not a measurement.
{"material": "P-6m2 ZrTe(10-11) on P2₁/m NbSe₃(10-1)", "family": "joints between two conductors", "design": {"substrate": "NbSe3", "film": "ZrTe", "fit": 1}, "method": "One abrupt interface between two stoichiometric slabs in vacuum, at 0 K, with the film strained to the substrate. Indices are on the axes of each space group's standard setting. Each crystal was relaxed beforehand in r²SCAN+rVV10 in VASP. The learned potential PET-MAD ranked its faces and endings, and with D3 chose the arrangement, and but for magnetic metals and some other magnets set the film's thinning and inner displacements and each slab's far face, which DFT holds as they are. r²SCAN+rVV10 in our DFT code (PAW, 480 eV, dipole correction) relaxed up to 6 Å on each side of the interface, and the same atoms of each slab alone, for up to three pairs of endings. The values are those of the pair with the highest work of separation less the cost of its two cuts, which is the potential's less what the bare slabs gain in DFT.", "check_against_measurements": {"summary": "The works were compared with published values for 30 pairs. The 6 pairs of solid elements, whose values rest on estimated surface energies, were 0.27 J/m² off (root mean square), but the 24 of a metal on a carbide, nitride or boride, mostly measured as liquid drops and then raised by 28% (the median by which the solid metals' calculated surface energies exceed their liquids' measured surface tensions), were 1.3 J/m² too high on average, and their differences hardly beat predicting none (1.15 against 1.26 J/m²). The work functions of 41 faces, nearly all of elements, were 0.31 eV off, and 0.11 eV too low on average. Works between other compounds, and the distance, are unchecked. About a fifth of the library was added after this comparison: most of its magnets, ordered alloys and semimetals, every crystal of over 24 atoms, and those with Pr, Nd or a noble gas.", "properties": {"work of separation": {"bar": "missed, with an error in a change of 1.18 J/m², against a bar of 0.45 and 1.44 for predicting no change", "least_change_taken_as_resolved": "1.45 J/m²"}, "contact potential": {"bar": "missed, with an error in a change of 0.41 eV, against a bar of 0.30 and 0.82 for predicting no change", "least_change_taken_as_resolved": "0.45 eV"}}}, "warnings": ["Nothing tests how far the two crystals would react in time, or whether this interface could be grown. Other faces, endings or oxygen contents can give very different values."], "caution": "Some of these results are doubtful; see the notes after them.", "substrate": {"formula": "NbSe3", "space_group": "P2_1/m", "lattice_lengths_A": [10.082, 3.496, 15.575], "face": "(10-1)", "cells_in_the_ending": 1, "outer_planes_before_relaxing": "Se, Se₄ at 0.9 Å, Se at 1.5 Å, Nb₂ at 2.1 Å", "on_the_relaxed_bare_face": "each element's outermost atom lies at a depth of 0.0 Å for Se and 2.0 Å for Nb", "bare_work_function_eV": 4.75}, "film": {"formula": "ZrTe", "space_group": "P-6m2", "lattice_lengths_A": [3.785, 3.785, 3.873], "face": "(10-11)", "cells_in_the_ending": 1, "outer_planes_before_relaxing": "Zr, Te at 0.4 Å, Zr at 2.5 Å, Te at 2.9 Å", "on_the_relaxed_bare_face": "each element's outermost atom lies at a depth of 0.0 Å for Te and 0.1 Å for Zr", "note": "The lattice lengths are the unstrained crystal's, and the bare levels the strained film's.", "bare_work_function_eV": 3.19}, "fit": "8 cells of ZrTe(10-11) on 3 of NbSe₃(10-1), with [10-1-2] along [010], in 164.8 Å² and 224 atoms; the film is strained by +3.8% and +3.3% in the plane and −1.5% along its normal", "values": {"work_of_separation_J_per_m2": 1.41, "shortest_distance_across_A": 2.6, "contact_potential_eV": -1.56}, "standard_errors": {}, "definitions": {"work_of_separation_J_per_m2": "The energy to part the interface into two relaxed slabs, with the film still strained.", "shortest_distance_across_A": "The shortest distance between an atom of the substrate and one of the film.", "contact_potential_eV": "The film's work function less the substrate's, on the bare faces that join."}, "search": ["the learned potential PET-MAD, with D3's dispersion, relaxed 32 placings, and has a work of separation of 1.53 J/m² for this one", "NbSe₃ ends, before relaxing and in one cell of its face, in Se, Se₄ at 0.9 Å, Se at 1.5 Å, Nb₂ at 2.1 Å", "ZrTe ends, before relaxing and in one cell of its face, in Zr, Te at 0.4 Å, Zr at 2.5 Å, Te at 2.9 Å"], "other_endings": [], "bonding": "shortest distance across 2.60 Å (Zr–Se, the film's atom first); contacts within 1.17 times their covalent radii and 0.7 Å of both atoms' shortest: Zr–Se 15.8 per nm² at 2.60–2.90 Å, Te–Se 1.2 per nm² at 2.94–2.98 Å, Zr–Nb 1.8 per nm² at 3.07–3.08 Å", "structure": {"cell_A": [[10.488, 0.0, 0.0], [0.0, 15.713, 0.0], [0.0, 0.0, 43.2]], "symbols": "Se Se Se Se Se Se Nb Nb Nb Se Se Se Se Se Se Nb Nb Nb Se Se Se Se Se Se Se Se Se Se Se Se Nb Nb Nb Se Se Se Se Se Se Nb Nb Nb Se Se Se Se Se Se Se Se Se Se Se Se Nb Nb Nb Se Se Se Se Se Se Nb Nb Nb Se Se Se Se Se Se Se Se Se Se Se Se Nb Nb Nb Se Se Se Se Se Se Nb Nb Nb Se Se Se Se Se Se Se Se Se Se Se Se Nb Nb Nb Se Se Se Se Se Se Nb Nb Nb Se Se Se Se Se Se Se Se Se Se Se Se Nb Nb Nb Se Se Se Se Se Se Nb Nb Nb Se Se Se Se Se Se Te Zr Te Zr Te Zr Te Zr Te Zr Te Zr Te Zr Te Zr Te Zr Te Zr Te Zr Te Zr Te Zr Te Zr Te Zr Te Zr Te Zr Te Zr Te Zr Te Zr Te Zr Te Zr Te Zr Te Zr Te Zr Te Zr Te Zr Te Zr Te Zr Te Zr Te Zr Te Zr Te Zr Te Zr Te Zr Te Zr Te Zr Te Zr Te Zr Te Zr", "substrate_atoms": 144, "positions_from_the_learned_potential_A": [[0.87, 10.44, 6.85], [2.62, 0.29, 7.65], [2.63, 3.04, 7.65], [2.62, 13.09, 7.78], [2.62, 5.49, 7.9], [0.87, 8.61, 8.36], [2.62, 10.56, 8.84], [0.87, 14.64, 9.05], [0.88, 4.13, 9.34], [0.87, 1.55, 10.25], [0.87, 11.93, 10.25], [0.87, 6.61, 10.53], [2.62, 14.7, 11.04], [2.62, 9.36, 11.32], [2.62, 4.04, 11.32], [2.62, 1.46, 12.22], [2.62, 6.66, 12.52], [0.87, 10.73, 12.73], [2.62, 12.69, 13.17], [0.87, 0.09, 13.65], [0.87, 8.2, 13.81], [0.87, 2.55, 13.92], [0.87, 5.29, 13.94], [2.62, 10.88, 14.72], [0.87, 13.8, 16.34], [2.62, 3.68, 17.11], [2.62, 6.41, 17.13], [2.62, 0.76, 17.24], [2.62, 8.88, 17.4], [0.87, 11.99, 17.88], [2.62, 13.95, 18.32], [0.87, 2.31, 18.53], [0.87, 7.5, 18.83], [0.92, 4.88, 19.78], [0.85, 15.33, 19.68], [0.89, 9.95, 20.1], [2.62, 2.33, 20.52], [2.66, 12.86, 20.76], [2.6, 7.36, 20.92], [2.59, 4.64, 21.86], [2.6, 9.88, 22.06], [0.79, 14.14, 22.12], [2.65, 0.33, 22.4], [0.84, 2.75, 23.2], [0.9, 11.55, 23.17], [0.84, 5.51, 23.79], [0.88, 8.68, 23.82], [2.59, 14.09, 24.05], [4.37, 10.44, 6.85], [6.12, 0.29, 7.65], [6.12, 3.04, 7.65], [6.12, 13.09, 7.78], [6.12, 5.49, 7.9], [4.37, 8.61, 8.36], [6.12, 10.56, 8.84], [4.37, 14.64, 9.05], [4.37, 4.13, 9.34], [4.37, 1.55, 10.25], [4.37, 11.93, 10.25], [4.37, 6.61, 10.53], [6.12, 14.7, 11.04], [6.12, 9.36, 11.32], [6.12, 4.04, 11.32], [6.12, 1.46, 12.22], [6.12, 6.66, 12.52], [4.37, 10.73, 12.73], [6.12, 12.69, 13.17], [4.37, 0.09, 13.65], [4.37, 8.2, 13.81], [4.37, 2.55, 13.92], [4.37, 5.29, 13.94], [6.12, 10.88, 14.72], [4.37, 13.8, 16.34], [6.12, 3.68, 17.11], [6.12, 6.41, 17.13], [6.12, 0.76, 17.24], [6.12, 8.88, 17.4], [4.37, 11.99, 17.88], [6.12, 13.95, 18.32], [4.37, 2.31, 18.53], [4.37, 7.5, 18.83], [4.27, 4.9, 19.74], [4.41, 15.34, 19.73], [4.31, 9.96, 20.02], [6.1, 2.38, 20.43], [6.18, 12.8, 20.77], [6.1, 7.41, 20.78], [5.99, 4.76, 21.7], [6.14, 10.02, 21.87], [4.58, 14.21, 22.24], [6.19, 0.5, 22.86], [4.4, 3.08, 23.13], [4.33, 11.68, 22.96], [4.34, 6.08, 23.24], [4.71, 8.95, 23.72], [6.13, 13.85, 24.5], [7.86, 10.44, 6.85], [9.61, 0.29, 7.65], [9.62, 3.04, 7.65], [9.61, 13.09, 7.78], [9.61, 5.49, 7.9], [7.86, 8.61, 8.36], [9.61, 10.56, 8.84], [7.87, 14.64, 9.05], [7.87, 4.13, 9.34], [7.87, 1.55, 10.25], [7.87, 11.93, 10.25], [7.86, 6.61, 10.53], [9.61, 14.7, 11.04], [9.62, 9.36, 11.32], [9.62, 4.04, 11.32], [9.61, 1.46, 12.22], [9.61, 6.66, 12.52], [7.87, 10.73, 12.73], [9.61, 12.69, 13.17], [7.87, 0.09, 13.65], [7.87, 8.2, 13.81], [7.87, 2.55, 13.92], [7.87, 5.29, 13.94], [9.61, 10.88, 14.72], [7.87, 13.8, 16.34], [9.61, 3.68, 17.11], [9.61, 6.41, 17.13], [9.61, 0.76, 17.24], [9.61, 8.88, 17.4], [7.87, 11.99, 17.88], [9.61, 13.95, 18.32], [7.87, 2.31, 18.53], [7.87, 7.5, 18.83], [7.89, 4.92, 19.79], [7.85, 15.32, 19.75], [7.96, 9.92, 20.02], [9.63, 2.41, 20.43], [9.54, 12.74, 20.78], [9.68, 7.33, 20.88], [9.75, 4.7, 21.76], [9.66, 9.88, 22.07], [7.82, 14.12, 22.37], [9.49, 0.36, 22.47], [7.77, 3.3, 22.98], [7.84, 11.52, 23.18], [7.84, 5.9, 23.24], [7.79, 8.54, 23.46], [9.77, 13.71, 24.2], [10.19, 6.78, 36.35], [8.16, 4.81, 35.56], [7.06, 6.77, 33.73], [10.03, 6.77, 33.41], [9.28, 4.81, 31.28], [7.03, 6.77, 30.85], [6.34, 4.79, 28.74], [9.3, 4.78, 28.36], [8.68, 6.77, 26.38], [5.97, 4.55, 24.68], [10.19, 10.7, 36.35], [8.16, 8.74, 35.56], [7.06, 10.7, 33.73], [10.03, 10.7, 33.41], [9.28, 8.73, 31.28], [7.03, 10.7, 30.85], [6.33, 8.69, 28.8], [9.34, 8.72, 28.38], [8.62, 10.67, 26.37], [6.3, 8.44, 25.89], [4.94, 8.74, 36.35], [2.91, 6.78, 35.56], [1.81, 8.74, 33.73], [4.78, 8.74, 33.41], [4.03, 6.77, 31.28], [1.79, 8.74, 30.85], [1.05, 6.75, 28.85], [4.04, 6.73, 28.46], [3.34, 8.64, 26.49], [1.05, 6.94, 25.96], [10.19, 14.63, 36.35], [8.16, 12.67, 35.56], [7.06, 14.63, 33.73], [10.03, 14.63, 33.41], [9.28, 12.66, 31.28], [7.03, 14.63, 30.85], [6.29, 12.66, 28.73], [9.23, 12.64, 28.44], [8.63, 14.85, 26.61], [5.79, 11.22, 25.06], [4.94, 12.67, 36.35], [2.91, 10.7, 35.56], [1.81, 12.66, 33.73], [4.78, 12.67, 33.41], [4.03, 10.7, 31.28], [1.79, 12.66, 30.85], [1.05, 10.7, 28.77], [4.08, 10.57, 28.44], [3.38, 12.42, 26.4], [1.05, 10.5, 25.76], [10.19, 2.85, 36.35], [8.16, 0.88, 35.56], [7.06, 2.84, 33.73], [10.03, 2.84, 33.41], [9.28, 0.88, 31.28], [7.03, 2.84, 30.85], [6.24, 0.9, 28.74], [9.25, 1.11, 28.45], [8.56, 2.87, 26.2], [6.28, 0.56, 25.67], [4.94, 0.88, 36.35], [2.91, 14.63, 35.56], [1.81, 0.88, 33.73], [4.78, 0.88, 33.41], [4.03, 14.63, 31.28], [1.79, 0.88, 30.85], [1.05, 14.64, 28.75], [3.99, 14.66, 28.35], [3.38, 0.97, 26.24], [0.76, 0.32, 24.42], [4.94, 4.81, 36.35], [2.91, 2.85, 35.56], [1.81, 4.81, 33.73], [4.78, 4.81, 33.41], [4.03, 2.84, 31.28], [1.79, 4.81, 30.85], [1.08, 2.89, 28.74], [4.02, 2.87, 28.39], [3.45, 4.86, 26.34], [0.96, 3.47, 25.71]], "relaxed_positions_A": [[0.87, 10.44, 6.85], [2.62, 0.29, 7.65], [2.63, 3.04, 7.65], [2.62, 13.09, 7.78], [2.62, 5.49, 7.9], [0.87, 8.61, 8.36], [2.62, 10.56, 8.84], [0.87, 14.64, 9.05], [0.88, 4.13, 9.34], [0.87, 1.55, 10.25], [0.87, 11.93, 10.25], [0.87, 6.61, 10.53], [2.62, 14.7, 11.04], [2.62, 9.36, 11.32], [2.62, 4.04, 11.32], [2.62, 1.46, 12.22], [2.62, 6.66, 12.52], [0.87, 10.73, 12.73], [2.62, 12.69, 13.17], [0.87, 0.09, 13.65], [0.87, 8.2, 13.81], [0.87, 2.55, 13.92], [0.87, 5.29, 13.94], [2.62, 10.88, 14.72], [0.87, 13.8, 16.34], [2.62, 3.68, 17.11], [2.62, 6.41, 17.13], [2.62, 0.76, 17.24], [2.62, 8.88, 17.4], [0.87, 11.99, 17.88], [2.62, 13.95, 18.32], [0.87, 2.31, 18.53], [0.87, 7.5, 18.83], [0.87, 4.88, 19.88], [0.85, 15.31, 19.72], [0.87, 9.94, 20.07], [2.59, 2.32, 20.51], [2.7, 12.82, 20.8], [2.62, 7.37, 20.91], [2.58, 4.64, 21.89], [2.72, 10.0, 21.9], [0.82, 14.09, 22.18], [2.62, 0.32, 22.51], [0.78, 2.75, 23.31], [0.94, 11.55, 23.13], [0.87, 5.58, 23.79], [0.84, 8.79, 23.88], [2.6, 14.12, 24.16], [4.37, 10.44, 6.85], [6.12, 0.29, 7.65], [6.12, 3.04, 7.65], [6.12, 13.09, 7.78], [6.12, 5.49, 7.9], [4.37, 8.61, 8.36], [6.12, 10.56, 8.84], [4.37, 14.64, 9.05], [4.37, 4.13, 9.34], [4.37, 1.55, 10.25], [4.37, 11.93, 10.25], [4.37, 6.61, 10.53], [6.12, 14.7, 11.04], [6.12, 9.36, 11.32], [6.12, 4.04, 11.32], [6.12, 1.46, 12.22], [6.12, 6.66, 12.52], [4.37, 10.73, 12.73], [6.12, 12.69, 13.17], [4.37, 0.09, 13.65], [4.37, 8.2, 13.81], [4.37, 2.55, 13.92], [4.37, 5.29, 13.94], [6.12, 10.88, 14.72], [4.37, 13.8, 16.34], [6.12, 3.68, 17.11], [6.12, 6.41, 17.13], [6.12, 0.76, 17.24], [6.12, 8.88, 17.4], [4.37, 11.99, 17.88], [6.12, 13.95, 18.32], [4.37, 2.31, 18.53], [4.37, 7.5, 18.83], [4.3, 4.89, 19.8], [4.39, 15.33, 19.75], [4.35, 9.99, 19.93], [6.1, 2.31, 20.43], [6.15, 12.81, 20.83], [6.13, 7.4, 20.81], [6.11, 4.65, 21.71], [6.14, 10.12, 21.85], [4.54, 14.21, 22.33], [6.16, 0.45, 22.98], [4.32, 2.93, 23.0], [4.33, 11.71, 23.08], [4.5, 5.82, 23.39], [4.5, 8.97, 23.54], [6.17, 13.69, 24.51], [7.86, 10.44, 6.85], [9.61, 0.29, 7.65], [9.62, 3.04, 7.65], [9.61, 13.09, 7.78], [9.61, 5.49, 7.9], [7.86, 8.61, 8.36], [9.61, 10.56, 8.84], [7.87, 14.64, 9.05], [7.87, 4.13, 9.34], [7.87, 1.55, 10.25], [7.87, 11.93, 10.25], [7.86, 6.61, 10.53], [9.61, 14.7, 11.04], [9.62, 9.36, 11.32], [9.62, 4.04, 11.32], [9.61, 1.46, 12.22], [9.61, 6.66, 12.52], [7.87, 10.73, 12.73], [9.61, 12.69, 13.17], [7.87, 0.09, 13.65], [7.87, 8.2, 13.81], [7.87, 2.55, 13.92], [7.87, 5.29, 13.94], [9.61, 10.88, 14.72], [7.87, 13.8, 16.34], [9.61, 3.68, 17.11], [9.61, 6.41, 17.13], [9.61, 0.76, 17.24], [9.61, 8.88, 17.4], [7.87, 11.99, 17.88], [9.61, 13.95, 18.32], [7.87, 2.31, 18.53], [7.87, 7.5, 18.83], [7.91, 4.9, 19.8], [7.87, 15.29, 19.77], [7.94, 9.96, 19.97], [9.63, 2.37, 20.44], [9.56, 12.73, 20.79], [9.61, 7.36, 20.92], [9.61, 4.64, 21.87], [9.57, 9.96, 21.97], [7.88, 14.14, 22.39], [9.52, 0.36, 22.6], [7.81, 2.93, 22.84], [7.92, 11.64, 23.12], [7.7, 5.72, 23.56], [7.68, 8.91, 23.69], [9.83, 13.65, 24.26], [10.24, 6.89, 36.42], [8.21, 4.93, 35.63], [7.11, 6.89, 33.8], [10.08, 6.89, 33.48], [9.33, 4.92, 31.35], [7.08, 6.89, 30.92], [6.38, 4.91, 28.82], [9.35, 4.93, 28.4], [8.68, 6.98, 26.47], [6.08, 3.92, 24.7], [10.24, 10.82, 36.42], [8.21, 8.86, 35.63], [7.11, 10.82, 33.8], [10.08, 10.82, 33.48], [9.33, 8.85, 31.35], [7.08, 10.82, 30.92], [6.4, 8.82, 28.81], [9.41, 8.88, 28.45], [8.76, 10.91, 26.48], [6.01, 7.31, 24.95], [4.99, 8.86, 36.42], [2.96, 6.89, 35.63], [1.86, 8.85, 33.8], [4.84, 8.85, 33.48], [4.08, 6.89, 31.35], [1.84, 8.85, 30.92], [1.11, 6.88, 28.9], [4.08, 6.82, 28.53], [3.46, 8.71, 26.52], [1.04, 7.05, 25.98], [10.24, 14.75, 36.42], [8.21, 12.78, 35.63], [7.11, 14.75, 33.8], [10.08, 14.75, 33.48], [9.33, 12.78, 31.35], [7.08, 14.74, 30.92], [6.36, 12.78, 28.82], [9.31, 12.85, 28.53], [8.69, 14.98, 26.63], [6.08, 10.82, 24.84], [4.99, 12.79, 36.42], [2.96, 10.82, 35.63], [1.86, 12.78, 33.8], [4.84, 12.78, 33.48], [4.08, 10.82, 31.35], [1.84, 12.78, 30.92], [1.11, 10.82, 28.84], [4.1, 10.68, 28.55], [3.52, 12.45, 26.45], [1.11, 10.59, 25.81], [10.24, 2.96, 36.42], [8.21, 1.0, 35.63], [7.11, 2.96, 33.8], [10.08, 2.96, 33.48], [9.33, 1.0, 31.35], [7.08, 2.96, 30.92], [6.3, 0.99, 28.8], [9.3, 1.17, 28.52], [8.58, 3.01, 26.31], [6.23, 0.51, 25.71], [4.99, 1.0, 36.42], [2.96, 14.75, 35.63], [1.86, 1.0, 33.8], [4.84, 1.0, 33.48], [4.08, 14.74, 31.35], [1.84, 1.0, 30.92], [1.13, 14.75, 28.83], [4.06, 14.71, 28.41], [3.37, 1.01, 26.31], [0.71, 0.28, 24.59], [4.99, 4.93, 36.42], [2.96, 2.96, 35.63], [1.86, 4.93, 33.8], [4.84, 4.93, 33.48], [4.08, 2.96, 31.35], [1.84, 4.92, 30.92], [1.13, 3.0, 28.8], [4.07, 2.94, 28.44], [3.51, 4.92, 26.42], [0.96, 3.59, 25.77]], "largest_force_eV_per_A": 0.077}, "notes_on_the_results": {"warnings": ["The joined cell has rearranged, moving an atom of Zr in ZrTe by 2.3 Å, and another search could end elsewhere.", "The crystals have begun to react or mix, and the values include that. These atoms have lost at least half of their shortest bonds to their own crystal, and are bonded to the other: 3 Zr of ZrTe (from Te to Se)."]}, "run_times": ["structure search with the learned potential PET-MAD and D3 (224 atoms): 431 s on 16 vCPUs (AMD EPYC).", "r²SCAN+rVV10 relaxation of a slab in our DFT code, 3 runs (80 to 224 atoms): 94 to 3,173 s each on 16 vCPUs (Intel Xeon).", "r²SCAN+rVV10 single point of a slab in our DFT code (224 atoms): 373 s on 60 vCPUs (AMD EPYC).", "r²SCAN+rVV10 single point of a slab in our DFT code, 2 runs (80 to 144 atoms): 82 to 256 s each on 16 vCPUs (Intel Xeon)."]}